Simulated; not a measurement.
{"formula": "SrSeO3", "space_group": "P2_1/c", "property": "point defect", "of": {"defect": "Ba on Sr's site"}, "method": {"name": "r²SCAN+rVV10 supercell at one k-point, searched from several starting structures in PBEsol, corrected for its size, and set against HSE06's band edges", "program": "VASP 6.6.1, with our DFT code for the band edges and the permittivity, and pydefect 0.10.1 for the correction"}, "notes": ["Charges from +2 to −2 were calculated, in a supercell of 80 atoms whose images lie 11.4 Å apart. There, at one mean-value k-point, away from Γ, VASP relaxed 18 defect structures with PBEsol, and then, with r²SCAN+rVV10, the best at each charge that the defect held. A relaxation stops, often at its first step in the second functional, once it is predicted to gain under 4 meV more in the first or 8 meV in the second, and that gain is counted. One that runs out of steps may have up to 50 meV left. The size correction (after Kumagai and Oba) uses a static permittivity of 9.1 to 16.7 by axis.", "An electron that might trap itself beside it wasn't sought. This Ba has its usual valence at a charge of 0, so at −2 the last electrons may be trapped on the host's atoms beside it. Only the nearest neighbours are listed, so longer bonds may be left out.", "The remaining notes are on the crystal's structure and ground state.", "The gap in r²SCAN+rVV10 is typically 20 to 30% too narrow, by our tests."], "caution": "Some of these results are doubtful; see the notes after them.", "values": {"stable_charges": null, "transition_levels": null, "formation_energy_with_fermi_level_at_valence_band_top_eV": null, "formation_energy_with_fermi_level_in_mid_gap_eV": null}, "structure": {"cell": {"a": 5.706, "b": 6.486, "c": 8.132, "beta": 95.38}, "sites": [["Sr", "4e", 0.1454, 0.215, 0.1746], ["Se", "4e", 0.3424, 0.6927, 0.0823], ["O", "4e", 0.0966, 0.6584, 0.5973], ["O", "4e", 0.3539, -0.0628, 0.7657], ["O", "4e", 0.2296, 0.5087, 0.9479]], "relaxed_in": "r²SCAN+rVV10", "starting_structure": "a calculated one from the Alexandria database"}, "ground_state": {"method": "r²SCAN+rVV10", "program": "our DFT code", "energy_above_hull_meV_per_atom": 71, "magnetic_order": "none"}, "notes_on_the_results": {"notes": ["The band edges are HSE06's, by our DFT code, 5.9 eV apart. Aligned by the mean electrostatic potential, HSE06's valence-band top lies 0.63 eV below r²SCAN+rVV10's, and its conduction-band bottom 0.45 eV above r²SCAN+rVV10's, whose gap is 4.81 eV with the supercell's settings. Unless it is said below, a deep level stays put while those edges move, so its depth changes by that edge's shift.", "The defect's levels aren't settled, since at a charge of −2 the whole cell rearranged. Started from the same rearrangement, the perfect supercell gains nothing that matters in PBEsol, so the rearrangement is the defect's own, and reaches too far for this cell.", "The study goes on without counting those runs of the defect, so none of the numbers below is settled. As the Fermi level rises through the gap, the defect's charge goes from +1 to 0, then −2. (+1/0) lies 0.68 eV above the valence-band top and 5.20 eV below the conduction-band bottom: its hole traps itself on and around one Se (one with 3 O neighbours). That comes from the closed shell's own orbital, counted from the band edge, which avoids the self-interaction that spreads such a carrier. This level moves with that edge, so HSE06's shift is no part of its depth. In our tests a carrier that spreads this far over its neighbours came out 0.2 to 0.3 eV too deep in a cell of the usual size. This study doesn't try the perfect crystal, which may trap a hole as deeply by itself. (0/−2) lies 4.16 eV above the valence-band top and 1.73 eV below the conduction-band bottom. It takes more than one electron at once (negative U), and there the charge −1 lies 0.51 eV higher.", "At a charge of 0, it has 9 O at 2.65 to 3.19 Å, where Sr had 9 O at 2.51 to 3.10 Å. At a charge of −2, it has 7 O at 2.67 to 2.85 Å, where Sr had 8 O at 2.51 to 3.02 Å (of which 1 O is now 3.39 Å away), and lies 0.5 Å off the site, and one O atom has moved 1.3 Å off its site. At a charge of +1 the defect has the trapped hole. 27% of its orbital is on one Se, with 60% in all on four O nearby. The Se's 3 bonds to O, of 1.72 Å, shorten by 0.04 Å.", "Formation energy, not settled: 0.64 eV with the Fermi level in mid-gap (−0.05 eV at the valence-band top and −2.82 eV at the conduction-band bottom), under the conditions of growth that favour the defect most, with chemical potentials, counted from the elements at 0 K, of −4.68 eV for Ba and −4.28 eV for Sr, in equilibrium with solid BaSeO₃ from the Materials Project. Where the energy is below zero, the defect would form until it had moved the Fermi level.", "At a charge of +1 the defect can capture an electron from the conduction-band bottom, which frees 5.20 eV. Its luminescence isn't settled, since its levels aren't, so these numbers are only for information. The atoms then move, by 4.4 amu^½ Å in mass-weighted distance, and give 1.22 eV to phonons, so the emission peaks at 3.99 eV. Of that relaxation, 0.38 eV is the correction for the cell's size, mostly for the ions' polarisation beyond it. The motion and its forces are only those within the cell. By the forces that set off that motion, the phonons' mean energy is 61 meV, and so the Huang–Rhys factor is 20. That makes the band 0.64 eV wide at half its height in the cold, and 0.71 eV at 300 K. The two states' parabolas cross 3.3 eV up, which is the classical barrier to capture without light. Any error in HSE06's gap passes into these energies.", "At a charge of −2 at least one starting structure didn't settle, or rearranged the whole cell, and is left out.", "These further numbers aren't settled. Another state at a charge of −2 isn't counted, since the whole cell rearranged. If it is counted, then by r²SCAN+rVV10's own states, at +2, 0, −1 and −2, without the trapped one, (0/−2) lies 2.09 eV below the conduction-band bottom.", "The remaining notes are on the crystal's structure and ground state.", "The crystal's relaxation moved far from the starting structure.", "The crystal's strongest bonds, judged by their lengths, formed layers before its relaxation, and now form a three-dimensional network.", "The crystal lies 71 meV per atom above another structure of this formula, a measured one (COD 2213989) in space group P2_1/m."], "on_the_method": {"known_error": "This sort of defect wasn't checked systematically, but donors' levels deeper than 0.1 eV were 0.4 eV from measured ones on average, and anion vacancies' 0.6 eV; formation energies were 0.5 eV off for Schottky and Frenkel pairs, nearly all in halides, and a like calculation of neutral oxygen vacancies was 0.8 eV off."}}, "run_times": {"this_property": ["Our DFT code, r²SCAN single point (20 atoms, 36 k-points): 25 s on 4 vCPUs (Intel Xeon).", "Our DFT code, r²SCAN single point (20 atoms, 126 k-points): 17 s on 16 vCPUs (Intel Xeon).", "Our DFT code, r²SCAN single point with band energies (20 atoms, 36 k-points, bands at 94 k-points): 16 s on 16 vCPUs (Intel Xeon).", "Our DFT code, r²SCAN single point with band energies, 2 runs (20 atoms): 23 s (60 k-points, bands at 4 k-points) and 28 s (36 k-points, bands at 10 k-points) on 4 vCPUs (Intel Xeon).", "Our DFT code, HSE06 single point (20 atoms, 24 k-points): 51 s on 16 vCPUs (Intel Xeon).", "Our DFT code, r²SCAN DFPT Γ-point phonons, permittivity and Born charges with their ground state (20 atoms, 36 k-points, further k-points of its own for the field's response): 45 s on 16 vCPUs (Intel Xeon).", "pydefect, finite-size charge corrections, 27 runs: 2 to 3 s each on 4 vCPUs (AMD EPYC), summing to 58 s.", "Its runs, timed or not, include those on the perfect crystal, and any on an element, but not those behind its hull of competing phases."]}}